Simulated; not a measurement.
{"material": "amorphous Si₀.₉La₀.₁O₁.₁₉N₀.₅₁ on 4H-SiC", "family": "amorphous insulators on GaN and silicon carbide", "design": {"channel": "4H-SiC", "host": "Si", "guest": "La", "share": 0.1, "nitrogen": 0.3}, "what": "one periodic stack of amorphous Si₀.₉La₀.₁O₁.₁₉N₀.₅₁ and 4H-SiC(0001), with two interfaces", "formula": "La4C120H24N24O56Si157", "method": "Quenched from the melt with the learned potential PET-MAD, and partly relaxed in r²SCAN with the channel's inner planes held. The barriers use this stack's line-up, HSE06 edges for the channel, and dielectric-dependent PBE0 edges for the vibrating glass. The channel is two mirrored halves, whose backs are capped with hydrogen and face each other across a gap.", "check_against_measurements": {"summary": "Barriers for holes were compared with 18 photoemission values from three groups, mostly of simple oxides on GaN. A change of insulator within one group's values was 0.63 eV off, against 1.03 eV for predicting no change, but among the metal oxides alone it was hardly better than predicting no change. Barriers for electrons failed the same check (1.6 eV off, no better than no change), and oxynitrides, the interface's own dipole and the other properties are unchecked.", "properties": {"barrier for holes": {"bar": "missed, with an error in a change of 0.63 eV, where 0.5 was allowed and predicting no change gives 1.03", "least_change_taken_as_resolved": "0.65 eV"}}, "failed": {"barrier for electrons": "an error in a change of 1.63 eV, against a bar of 0.50 and 1.60 for predicting no change"}}, "known_limit": "Against 12 measured cases on GaN and SiC, ten of this method's conduction edges were within about 0.8 eV, as often high as low. MgO's was about 3 eV too low, and that of an oxide of Al and Ti 1.5 eV too high. So a change in the barrier for electrons between insulators was no better than predicting none.", "caveats": ["By our own rule, a cell is partly crystallised if its cations' strongest Bragg peak is over half a perfect crystal's. Glassy ones have 0.15 to 0.4 of it, and some lie between.", "The hybrid's gaps of these glasses can miss those of real films by about 2 eV either way. Silica's is 9.9 eV against a measured 8.9 (Afanas'ev and Stesmans, 2000), and MgO's barriers on GaN are 2.3 eV for holes and 0.1 for electrons, against a measured 1.2 and 2.8 (Supardan and colleagues, 2019)."], "against_photoemission": "This very pair wasn't compared. In the check's SiO₂ on 4H-SiC, the insulator's conduction edge over the channel's valence edge is 0.13 eV above one group's measured value, and the barrier for holes is 0.88 eV above one group's measured value. Nitrogen moves the valence edge, and this design may miss by another amount.", "quench_ps": 13.8, "partly_crystallised": false, "strongest_bragg_peak_of_the_cations": 0.251, "barriers_ev": {"electrons": 1.923, "holes": 1.478}, "r2scan_gap_at_one_k_point_ev": 2.768, "largest_force_left_ev_angstrom": 0.063, "structure_from_learned_potential": {"lattice_angstrom": [[9.228, 5.328, 0.0], [-9.228, 5.328, 0.0], [0.0, 0.0, 45.601]], "sites_fractional": [["Si", 0.9911, 0.4928, 0.6], ["Si", 0.1657, 0.8341, 0.6001], ["Si", 0.9928, 0.9979, 0.6023], ["Si", 0.1728, 0.3335, 0.6036], ["Si", 0.3207, 0.6627, 0.605], ["Si", 0.3322, 0.1651, 0.5984], ["Si", 0.5015, 0.4999, 0.5987], ["Si", 0.6645, 0.8342, 0.6016], ["Si", 0.4962, 0.0047, 0.6007], ["Si", 0.6614, 0.3293, 0.5986], ["Si", 0.8352, 0.6655, 0.6014], ["Si", 0.8303, 0.1614, 0.6016], ["C", 0.1601, 0.6633, 0.5877], ["C", 0.3296, 0.9982, 0.5855], ["C", 0.1629, 0.1643, 0.5885], ["C", 0.3324, 0.5032, 0.5882], ["C", 0.4926, 0.8308, 0.5902], ["C", 0.4973, 0.3319, 0.5848], ["C", 0.6693, 0.669, 0.5879], ["C", 0.8301, 0.9979, 0.5864], ["C", 0.6672, 0.1651, 0.5864], ["C", 0.8287, 0.498, 0.5864], ["C", 0.9985, 0.8344, 0.588], ["C", 0.0012, 0.3299, 0.5891], ["Si", 0.1661, 0.6659, 0.546], ["Si", 0.3327, 0.9996, 0.545], ["Si", 0.1654, 0.1664, 0.5462], ["Si", 0.3326, 0.5011, 0.5464], ["Si", 0.4981, 0.8323, 0.5469], ["Si", 0.4995, 0.333, 0.5445], ["Si", 0.6677, 0.6676, 0.5459], ["Si", 0.8328, 0.9997, 0.5457], ["Si", 0.667, 0.166, 0.5454], ["Si", 0.8325, 0.5, 0.5453], ["Si", 0.9996, 0.8339, 0.546], ["Si", 0.0006, 0.3324, 0.5465], ["C", 0.1667, 0.5, 0.5321], ["C", 0.3333, 0.8333, 0.5321], ["C", 0.1667, 1.0, 0.5321], ["C", 0.3333, 0.3333, 0.5321], ["C", 0.5, 0.6667, 0.5321], ["C", 0.5, 0.1667, 0.5321], ["C", 0.6667, 0.5, 0.5321], ["C", 0.8333, 0.8333, 0.5321], ["C", 0.6667, 1.0, 0.5321], ["C", 0.8333, 0.3333, 0.5321], ["C", 0.0, 0.6667, 0.5321], ["C", 0.0, 0.1667, 0.5321], ["Si", 0.1667, 0.5, 0.4905], ["Si", 0.3333, 0.8333, 0.4905], ["Si", 0.1667, 1.0, 0.4905], ["Si", 0.3333, 0.3333, 0.4905], ["Si", 0.5, 0.6667, 0.4905], ["Si", 0.5, 0.1667, 0.4905], ["Si", 0.6667, 0.5, 0.4905], ["Si", 0.8333, 0.8333, 0.4905], ["Si", 0.6667, 1.0, 0.4905], ["Si", 0.8333, 0.3333, 0.4905], ["Si", 0.0, 0.6667, 0.4905], ["Si", 0.0, 0.1667, 0.4905], ["C", 0.1667, 0.6667, 0.4767], ["C", 0.3333, 0.0, 0.4767], ["C", 0.1667, 0.1667, 0.4767], ["C", 0.3333, 0.5, 0.4767], ["C", 0.5, 0.8333, 0.4767], ["C", 0.5, 0.3333, 0.4767], ["C", 0.6667, 0.6667, 0.4767], ["C", 0.8333, 0.0, 0.4767], ["C", 0.6667, 0.1667, 0.4767], ["C", 0.8333, 0.5, 0.4767], ["C", 0.0, 0.8333, 0.4767], ["C", 0.0, 0.3333, 0.4767], ["Si", 0.1667, 0.6667, 0.4353], ["Si", 0.3333, 0.0, 0.4353], ["Si", 0.1667, 0.1667, 0.4353], ["Si", 0.3333, 0.5, 0.4353], ["Si", 0.5, 0.8333, 0.4353], ["Si", 0.5, 0.3333, 0.4353], ["Si", 0.6667, 0.6667, 0.4353], ["Si", 0.8333, 0.0, 0.4353], ["Si", 0.6667, 0.1667, 0.4353], ["Si", 0.8333, 0.5, 0.4353], ["Si", 0.0, 0.8333, 0.4353], ["Si", 0.0, 0.3333, 0.4353], ["C", 1.0, 0.5, 0.4216], ["C", 0.1667, 0.8333, 0.4216], ["C", 0.0, 0.0, 0.4216], ["C", 0.1667, 0.3333, 0.4216], ["C", 0.3333, 0.6667, 0.4216], ["C", 0.3333, 0.1667, 0.4216], ["C", 0.5, 0.5, 0.4216], ["C", 0.6667, 0.8333, 0.4216], ["C", 0.5, 1.0, 0.4216], ["C", 0.6667, 0.3333, 0.4216], ["C", 0.8333, 0.6667, 0.4216], ["C", 0.8333, 0.1667, 0.4216], ["Si", 1.0, 0.5, 0.3801], ["Si", 0.1667, 0.8333, 0.3801], ["Si", 0.0, 0.0, 0.3801], ["Si", 0.1667, 0.3333, 0.3801], ["Si", 0.3333, 0.6667, 0.3801], ["Si", 0.3333, 0.1667, 0.3801], ["Si", 0.5, 0.5, 0.3801], ["Si", 0.6667, 0.8333, 0.3801], ["Si", 0.5, 1.0, 0.3801], ["Si", 0.6667, 0.3333, 0.3801], ["Si", 0.8333, 0.6667, 0.3801], ["Si", 0.8333, 0.1667, 0.3801], ["C", 0.1667, 0.6667, 0.3663], ["C", 0.3333, 0.0, 0.3663], ["C", 0.1667, 0.1667, 0.3663], ["C", 0.3333, 0.5, 0.3663], ["C", 0.5, 0.8333, 0.3663], ["C", 0.5, 0.3333, 0.3663], ["C", 0.6667, 0.6667, 0.3663], ["C", 0.8333, 0.0, 0.3663], ["C", 0.6667, 0.1667, 0.3663], ["C", 0.8333, 0.5, 0.3663], ["C", 0.0, 0.8333, 0.3663], ["C", 0.0, 0.3333, 0.3663], ["H", 0.1667, 0.6667, 0.3428], ["H", 0.3333, 0.0, 0.3428], ["H", 0.1667, 0.1667, 0.3428], ["H", 0.3333, 0.5, 0.3428], ["H", 0.5, 0.8333, 0.3428], ["H", 0.5, 0.3333, 0.3428], ["H", 0.6667, 0.6667, 0.3428], ["H", 0.8333, 0.0, 0.3428], ["H", 0.6667, 0.1667, 0.3428], ["H", 0.8333, 0.5, 0.3428], ["H", 0.0, 0.8333, 0.3428], ["H", 0.0, 0.3333, 0.3428], ["Si", 0.9959, 0.5073, 0.9981], ["Si", 0.1679, 0.8383, 0.0008], ["Si", 0.999, 0.0025, 0.0018], ["Si", 0.1734, 0.3449, 0.9999], ["Si", 0.3384, 0.6766, 0.9995], ["Si", 0.3295, 0.1655, 0.9995], ["Si", 0.503, 0.5054, 0.0006], ["Si", 0.669, 0.8392, 0.0015], ["Si", 0.5047, 0.0028, 0.9974], ["Si", 0.6637, 0.3373, 0.0014], ["Si", 0.8331, 0.6736, 0.0014], ["Si", 0.842, 0.1751, 0.9982], ["C", 0.1667, 0.6701, 0.0124], ["C", 0.3367, 0.0039, 0.0135], ["C", 0.1667, 0.1722, 0.0132], ["C", 0.3383, 0.5088, 0.014], ["C", 0.5027, 0.8391, 0.0141], ["C", 0.4954, 0.3339, 0.0138], ["C", 0.6667, 0.6708, 0.0151], ["C", 0.8352, 0.0071, 0.0142], ["C", 0.6709, 0.1719, 0.0118], ["C", 0.8314, 0.5045, 0.014], ["C", 0.0009, 0.8363, 0.0152], ["C", 0.0041, 0.3429, 0.0124], ["Si", 0.1665, 0.6669, 0.0547], ["Si", 0.3344, 0.0008, 0.0549], ["Si", 0.1669, 0.1678, 0.0551], ["Si", 0.3346, 0.502, 0.0553], ["Si", 0.5002, 0.8343, 0.0552], ["Si", 0.4985, 0.3329, 0.0554], ["Si", 0.6663, 0.6671, 0.0559], ["Si", 0.8336, 0.0017, 0.0555], ["Si", 0.6674, 0.167, 0.0544], ["Si", 0.8334, 0.5008, 0.0554], ["Si", 0.0, 0.8334, 0.0559], ["Si", 0.0006, 0.3352, 0.0546], ["C", 0.1667, 0.5, 0.0689], ["C", 0.3333, 0.8333, 0.0689], ["C", 0.1667, 1.0, 0.0689], ["C", 0.3333, 0.3333, 0.0689], ["C", 0.5, 0.6667, 0.0689], ["C", 0.5, 0.1667, 0.0689], ["C", 0.6667, 0.5, 0.0689], ["C", 0.8333, 0.8333, 0.0689], ["C", 0.6667, 1.0, 0.0689], ["C", 0.8333, 0.3333, 0.0689], ["C", 0.0, 0.6667, 0.0689], ["C", 0.0, 0.1667, 0.0689], ["Si", 0.1667, 0.5, 0.1104], ["Si", 0.3333, 0.8333, 0.1104], ["Si", 0.1667, 1.0, 0.1104], ["Si", 0.3333, 0.3333, 0.1104], ["Si", 0.5, 0.6667, 0.1104], ["Si", 0.5, 0.1667, 0.1104], ["Si", 0.6667, 0.5, 0.1104], ["Si", 0.8333, 0.8333, 0.1104], ["Si", 0.6667, 1.0, 0.1104], ["Si", 0.8333, 0.3333, 0.1104], ["Si", 0.0, 0.6667, 0.1104], ["Si", 0.0, 0.1667, 0.1104], ["C", 0.1667, 0.6667, 0.1243], ["C", 0.3333, 0.0, 0.1243], ["C", 0.1667, 0.1667, 0.1243], ["C", 0.3333, 0.5, 0.1243], ["C", 0.5, 0.8333, 0.1243], ["C", 0.5, 0.3333, 0.1243], ["C", 0.6667, 0.6667, 0.1243], ["C", 0.8333, 0.0, 0.1243], ["C", 0.6667, 0.1667, 0.1243], ["C", 0.8333, 0.5, 0.1243], ["C", 0.0, 0.8333, 0.1243], ["C", 0.0, 0.3333, 0.1243], ["Si", 0.1667, 0.6667, 0.1657], ["Si", 0.3333, 0.0, 0.1657], ["Si", 0.1667, 0.1667, 0.1657], ["Si", 0.3333, 0.5, 0.1657], ["Si", 0.5, 0.8333, 0.1657], ["Si", 0.5, 0.3333, 0.1657], ["Si", 0.6667, 0.6667, 0.1657], ["Si", 0.8333, 0.0, 0.1657], ["Si", 0.6667, 0.1667, 0.1657], ["Si", 0.8333, 0.5, 0.1657], ["Si", 0.0, 0.8333, 0.1657], ["Si", 0.0, 0.3333, 0.1657], ["C", 1.0, 0.5, 0.1793], ["C", 0.1667, 0.8333, 0.1793], ["C", 0.0, 0.0, 0.1793], ["C", 0.1667, 0.3333, 0.1793], ["C", 0.3333, 0.6667, 0.1793], ["C", 0.3333, 0.1667, 0.1793], ["C", 0.5, 0.5, 0.1793], ["C", 0.6667, 0.8333, 0.1793], ["C", 0.5, 1.0, 0.1793], ["C", 0.6667, 0.3333, 0.1793], ["C", 0.8333, 0.6667, 0.1793], ["C", 0.8333, 0.1667, 0.1793], ["Si", 1.0, 0.5, 0.2209], ["Si", 0.1667, 0.8333, 0.2209], ["Si", 0.0, 0.0, 0.2209], ["Si", 0.1667, 0.3333, 0.2209], ["Si", 0.3333, 0.6667, 0.2209], ["Si", 0.3333, 0.1667, 0.2209], ["Si", 0.5, 0.5, 0.2209], ["Si", 0.6667, 0.8333, 0.2209], ["Si", 0.5, 1.0, 0.2209], ["Si", 0.6667, 0.3333, 0.2209], ["Si", 0.8333, 0.6667, 0.2209], ["Si", 0.8333, 0.1667, 0.2209], ["C", 0.1667, 0.6667, 0.2347], ["C", 0.3333, 0.0, 0.2347], ["C", 0.1667, 0.1667, 0.2347], ["C", 0.3333, 0.5, 0.2347], ["C", 0.5, 0.8333, 0.2347], ["C", 0.5, 0.3333, 0.2347], ["C", 0.6667, 0.6667, 0.2347], ["C", 0.8333, 0.0, 0.2347], ["C", 0.6667, 0.1667, 0.2347], ["C", 0.8333, 0.5, 0.2347], ["C", 0.0, 0.8333, 0.2347], ["C", 0.0, 0.3333, 0.2347], ["H", 0.1667, 0.6667, 0.2582], ["H", 0.3333, 0.0, 0.2582], ["H", 0.1667, 0.1667, 0.2582], ["H", 0.3333, 0.5, 0.2582], ["H", 0.5, 0.8333, 0.2582], ["H", 0.5, 0.3333, 0.2582], ["H", 0.6667, 0.6667, 0.2582], ["H", 0.8333, 0.0, 0.2582], ["H", 0.6667, 0.1667, 0.2582], ["H", 0.8333, 0.5, 0.2582], ["H", 0.0, 0.8333, 0.2582], ["H", 0.0, 0.3333, 0.2582], ["Si", 0.5624, 0.4258, 0.7526], ["Si", 0.1518, 0.5058, 0.8484], ["O", 0.1989, 0.6598, 0.7321], ["N", 0.742, 0.1781, 0.7556], ["O", 0.5105, 0.4907, 0.6339], ["N", 0.9952, 0.978, 0.9642], ["O", 0.5386, 0.3309, 0.8669], ["N", 0.4115, 0.0772, 0.732], ["O", 0.208, 0.3778, 0.9645], ["O", 0.607, 0.7391, 0.7152], ["N", 0.507, 0.5068, 0.961], ["Si", 0.4272, 0.8405, 0.9396], ["O", 0.7426, 0.3901, 0.8296], ["Si", 0.3287, 0.8707, 0.7831], ["N", 0.8171, 0.9733, 0.6897], ["N", 0.3539, 0.6781, 0.9614], ["Si", 0.457, 0.4269, 0.8621], ["O", 0.8261, 0.138, 0.6376], ["O", 0.3291, 0.8776, 0.6844], ["O", 0.1249, 0.9808, 0.9158], ["O", 0.2016, 0.8749, 0.7661], ["N", 0.8117, 0.6764, 0.9631], ["Si", 0.8008, 0.0754, 0.7739], ["O", 0.4656, 0.2349, 0.8128], ["O", 0.7479, 0.4893, 0.9215], ["Si", 0.3818, 0.3233, 0.8028], ["O", 0.3002, 0.3265, 0.8775], ["La", 0.5577, 0.1529, 0.9161], ["Si", 0.4604, 0.008, 0.7024], ["N", 0.5182, 0.796, 0.9118], ["Si", 0.6138, 0.423, 0.6933], ["Si", 0.2242, 0.9963, 0.7412], ["Si", 0.6946, 0.9234, 0.901], ["O", 0.4838, 0.0349, 0.635], ["O", 0.7602, 0.9445, 0.7503], ["Si", 0.9151, 0.7927, 0.8227], ["O", 0.5572, 0.9491, 0.7176], ["O", 0.7365, 0.0423, 0.8073], ["Si", 0.6882, 0.9122, 0.7167], ["Si", 0.9989, 0.0184, 0.903], ["N", 0.4658, 0.3039, 0.6764], ["N", 0.5084, 0.9913, 0.9609], ["O", 0.0773, 0.341, 0.8587], ["O", 0.7418, 0.7338, 0.8272], ["O", 0.3771, 0.7449, 0.7765], ["O", 0.1063, 0.923, 0.7157], ["Si", 0.0852, 0.097, 0.7872], ["O", 0.2681, 0.6224, 0.8731], ["O", 0.9648, 0.9905, 0.6386], ["N", 0.0472, 0.6581, 0.6811], ["O", 0.3302, 0.5095, 0.9159], ["Si", 0.8973, 0.5047, 0.8161], ["N", 0.212, 0.3477, 0.6411], ["La", 0.1729, 0.8103, 0.8775], ["O", 0.1727, 0.8364, 0.636], ["Si", 0.3807, 0.3759, 0.6556], ["Si", 0.5043, 0.1872, 0.6521], ["O", 0.6461, 0.3146, 0.6341], ["N", 0.7154, 0.9253, 0.8639], ["O", 0.976, 0.1548, 0.7779], ["Si", 0.1527, 0.9883, 0.9514], ["O", 0.9214, 0.4322, 0.7868], ["O", 0.913, 0.4642, 0.7296], ["O", 0.0613, 0.0765, 0.8696], ["Si", 0.9071, 0.5595, 0.657], ["O", 0.9946, 0.8124, 0.8531], ["O", 0.2813, 0.8104, 0.817], ["N", 0.5306, 0.6076, 0.8723], ["O", 0.163, 0.852, 0.9647], ["N", 0.7282, 0.0853, 0.913], ["N", 0.6288, 0.5177, 0.7223], ["N", 0.6443, 0.3334, 0.762], ["O", 0.9723, 0.5171, 0.9627], ["O", 0.6506, 0.3569, 0.9656], ["O", 0.3509, 0.9022, 0.9157], ["O", 0.6828, 0.8521, 0.6374], ["Si", 0.8301, 0.841, 0.9505], ["O", 0.8574, 0.6595, 0.6379], ["Si", 0.0694, 0.555, 0.7108], ["O", 0.6943, 0.8474, 0.9658], ["O", 0.0254, 0.544, 0.8412], ["Si", 0.6316, 0.7538, 0.8481], ["Si", 0.4145, 0.6406, 0.8928], ["O", 0.2089, 0.2164, 0.8087], ["Si", 0.6366, 0.9909, 0.8377], ["N", 0.0321, 0.1923, 0.9123], ["La", 0.3667, 0.5846, 0.7296], ["Si", 0.3631, 0.7111, 0.8123], ["Si", 0.8901, 0.2083, 0.9269], ["Si", 0.2257, 0.4854, 0.6645], ["O", 0.9108, 0.6552, 0.8053], ["N", 0.8299, 0.8835, 0.914], ["N", 0.4222, 0.4104, 0.7698], ["Si", 0.8215, 0.9958, 0.6533], ["O", 0.4799, 0.0241, 0.7833], ["O", 0.7708, 0.4806, 0.6796], ["O", 0.2987, 0.1368, 0.9629], ["N", 0.5187, 0.7991, 0.8298], ["O", 0.9583, 0.4737, 0.6356], ["O", 0.2509, 0.5426, 0.8191], ["Si", 0.6702, 0.5113, 0.9509], ["La", 0.8838, 0.7888, 0.7004], ["Si", 0.8222, 0.3644, 0.7574], ["O", 0.4397, 0.448, 0.8277], ["O", 0.9918, 0.9368, 0.8017], ["Si", 0.2145, 0.7576, 0.6617], ["O", 0.8742, 0.191, 0.9629], ["N", 0.2736, 0.6464, 0.644], ["Si", 0.5613, 0.1451, 0.7578], ["N", 0.1282, 0.4538, 0.6945], ["O", 0.3526, 0.1795, 0.6344], ["O", 0.1813, 0.1015, 0.759], ["O", 0.3766, 0.4941, 0.6796], ["O", 0.9012, 0.361, 0.9169], ["Si", 0.919, 0.5136, 0.9284], ["Si", 0.353, 0.5194, 0.9507], ["Si", 0.1249, 0.2475, 0.879], ["O", 0.0304, 0.6481, 0.9099], ["O", 0.5668, 0.1427, 0.6819], ["N", 0.5802, 0.1033, 0.8505], ["Si", 0.583, 0.2539, 0.8388]]}, "structure_after_r2scan": {"lattice_angstrom": [[9.228, 5.328, 0.0], [-9.228, 5.328, 0.0], [0.0, 0.0, 45.601]], "sites_fractional": [["Si", 0.9916, 0.4915, 0.5998], ["Si", 0.1668, 0.832, 0.6003], ["Si", 0.9935, 0.9959, 0.602], ["Si", 0.1728, 0.3311, 0.603], ["Si", 0.3215, 0.6597, 0.6048], ["Si", 0.3329, 0.1649, 0.5984], ["Si", 0.5018, 0.4984, 0.5989], ["Si", 0.6647, 0.8327, 0.6015], ["Si", 0.4966, 0.0036, 0.6005], ["Si", 0.6627, 0.3283, 0.5985], ["Si", 0.8359, 0.6639, 0.6014], ["Si", 0.8308, 0.1599, 0.6017], ["C", 0.1607, 0.6617, 0.5877], ["C", 0.3297, 0.9974, 0.5857], ["C", 0.1631, 0.1621, 0.5881], ["C", 0.3331, 0.5012, 0.5879], ["C", 0.4932, 0.8299, 0.5902], ["C", 0.4983, 0.3311, 0.5848], ["C", 0.6695, 0.6674, 0.5881], ["C", 0.8306, 0.9966, 0.5863], ["C", 0.6679, 0.1639, 0.5864], ["C", 0.8293, 0.4969, 0.5863], ["C", 0.9995, 0.8326, 0.5882], ["C", 0.0011, 0.3286, 0.589], ["Si", 0.166, 0.6657, 0.5461], ["Si", 0.3325, 0.9995, 0.5451], ["Si", 0.1654, 0.1658, 0.5461], ["Si", 0.3328, 0.5009, 0.5463], ["Si", 0.4981, 0.8321, 0.5469], ["Si", 0.4997, 0.3329, 0.5447], ["Si", 0.6679, 0.6673, 0.546], ["Si", 0.8329, 0.9995, 0.5457], ["Si", 0.6673, 0.1657, 0.5455], ["Si", 0.8324, 0.4997, 0.5453], ["Si", 0.9998, 0.8335, 0.5461], ["Si", 0.0006, 0.3321, 0.5465], ["C", 0.1667, 0.5, 0.5321], ["C", 0.3333, 0.8333, 0.5321], ["C", 0.1667, 1.0, 0.5321], ["C", 0.3333, 0.3333, 0.5321], ["C", 0.5, 0.6667, 0.5321], ["C", 0.5, 0.1667, 0.5321], ["C", 0.6667, 0.5, 0.5321], ["C", 0.8333, 0.8333, 0.5321], ["C", 0.6667, 1.0, 0.5321], ["C", 0.8333, 0.3333, 0.5321], ["C", 0.0, 0.6667, 0.5321], ["C", 0.0, 0.1667, 0.5321], ["Si", 0.1667, 0.5, 0.4905], ["Si", 0.3333, 0.8333, 0.4905], ["Si", 0.1667, 1.0, 0.4905], ["Si", 0.3333, 0.3333, 0.4905], ["Si", 0.5, 0.6667, 0.4905], ["Si", 0.5, 0.1667, 0.4905], ["Si", 0.6667, 0.5, 0.4905], ["Si", 0.8333, 0.8333, 0.4905], ["Si", 0.6667, 1.0, 0.4905], ["Si", 0.8333, 0.3333, 0.4905], ["Si", 0.0, 0.6667, 0.4905], ["Si", 0.0, 0.1667, 0.4905], ["C", 0.1667, 0.6667, 0.4767], ["C", 0.3333, 0.0, 0.4767], ["C", 0.1667, 0.1667, 0.4767], ["C", 0.3333, 0.5, 0.4767], ["C", 0.5, 0.8333, 0.4767], ["C", 0.5, 0.3333, 0.4767], ["C", 0.6667, 0.6667, 0.4767], ["C", 0.8333, 0.0, 0.4767], ["C", 0.6667, 0.1667, 0.4767], ["C", 0.8333, 0.5, 0.4767], ["C", 0.0, 0.8333, 0.4767], ["C", 0.0, 0.3333, 0.4767], ["Si", 0.1667, 0.6667, 0.4353], ["Si", 0.3333, 0.0, 0.4353], ["Si", 0.1667, 0.1667, 0.4353], ["Si", 0.3333, 0.5, 0.4353], ["Si", 0.5, 0.8333, 0.4353], ["Si", 0.5, 0.3333, 0.4353], ["Si", 0.6667, 0.6667, 0.4353], ["Si", 0.8333, 0.0, 0.4353], ["Si", 0.6667, 0.1667, 0.4353], ["Si", 0.8333, 0.5, 0.4353], ["Si", 0.0, 0.8333, 0.4353], ["Si", 0.0, 0.3333, 0.4353], ["C", 1.0, 0.5, 0.4216], ["C", 0.1667, 0.8333, 0.4216], ["C", 0.0, 0.0, 0.4216], ["C", 0.1667, 0.3333, 0.4216], ["C", 0.3333, 0.6667, 0.4216], ["C", 0.3333, 0.1667, 0.4216], ["C", 0.5, 0.5, 0.4216], ["C", 0.6667, 0.8333, 0.4216], ["C", 0.5, 1.0, 0.4216], ["C", 0.6667, 0.3333, 0.4216], ["C", 0.8333, 0.6667, 0.4216], ["C", 0.8333, 0.1667, 0.4216], ["Si", 1.0, 0.5, 0.3801], ["Si", 0.1667, 0.8333, 0.3801], ["Si", 0.0, 0.0, 0.3801], ["Si", 0.1667, 0.3333, 0.3801], ["Si", 0.3333, 0.6667, 0.3801], ["Si", 0.3333, 0.1667, 0.3801], ["Si", 0.5, 0.5, 0.3801], ["Si", 0.6667, 0.8333, 0.3801], ["Si", 0.5, 1.0, 0.3801], ["Si", 0.6667, 0.3333, 0.3801], ["Si", 0.8333, 0.6667, 0.3801], ["Si", 0.8333, 0.1667, 0.3801], ["C", 0.1667, 0.6667, 0.3663], ["C", 0.3333, 0.0, 0.3663], ["C", 0.1667, 0.1667, 0.3663], ["C", 0.3333, 0.5, 0.3663], ["C", 0.5, 0.8333, 0.3663], ["C", 0.5, 0.3333, 0.3663], ["C", 0.6667, 0.6667, 0.3663], ["C", 0.8333, 0.0, 0.3663], ["C", 0.6667, 0.1667, 0.3663], ["C", 0.8333, 0.5, 0.3663], ["C", 0.0, 0.8333, 0.3663], ["C", 0.0, 0.3333, 0.3663], ["H", 0.1667, 0.6667, 0.3428], ["H", 0.3333, 0.0, 0.3428], ["H", 0.1667, 0.1667, 0.3428], ["H", 0.3333, 0.5, 0.3428], ["H", 0.5, 0.8333, 0.3428], ["H", 0.5, 0.3333, 0.3428], ["H", 0.6667, 0.6667, 0.3428], ["H", 0.8333, 0.0, 0.3428], ["H", 0.6667, 0.1667, 0.3428], ["H", 0.8333, 0.5, 0.3428], ["H", 0.0, 0.8333, 0.3428], ["H", 0.0, 0.3333, 0.3428], ["Si", 0.9954, 0.5032, 0.9981], ["Si", 0.1681, 0.8351, 0.0009], ["Si", 0.9993, 0.9996, 0.0018], ["Si", 0.1731, 0.3414, 0.9999], ["Si", 0.3382, 0.6729, 0.9992], ["Si", 0.3293, 0.1623, 0.9997], ["Si", 0.5032, 0.5019, 0.0006], ["Si", 0.6695, 0.8363, 0.0013], ["Si", 0.5048, 0.999, 0.9971], ["Si", 0.6642, 0.3341, 0.0016], ["Si", 0.8332, 0.6698, 0.0016], ["Si", 0.8421, 0.1717, 0.9982], ["C", 0.1666, 0.667, 0.0122], ["C", 0.3371, 0.0011, 0.0135], ["C", 0.1668, 0.1698, 0.0133], ["C", 0.3382, 0.5057, 0.014], ["C", 0.5028, 0.8357, 0.0139], ["C", 0.4956, 0.3308, 0.0138], ["C", 0.6667, 0.6681, 0.0151], ["C", 0.8352, 0.0042, 0.0142], ["C", 0.671, 0.1689, 0.0117], ["C", 0.8319, 0.5015, 0.0142], ["C", 0.0013, 0.8336, 0.0152], ["C", 0.004, 0.3398, 0.0124], ["Si", 0.1665, 0.6664, 0.0546], ["Si", 0.3346, 0.0003, 0.0548], ["Si", 0.1666, 0.1673, 0.0551], ["Si", 0.3348, 0.5016, 0.0553], ["Si", 0.5003, 0.8336, 0.055], ["Si", 0.4983, 0.3323, 0.0553], ["Si", 0.666, 0.6666, 0.0558], ["Si", 0.8336, 0.0011, 0.0554], ["Si", 0.6673, 0.1665, 0.0543], ["Si", 0.8335, 0.5004, 0.0554], ["Si", 0.9999, 0.8328, 0.0558], ["Si", 0.0006, 0.3347, 0.0545], ["C", 0.1667, 0.5, 0.0689], ["C", 0.3333, 0.8333, 0.0689], ["C", 0.1667, 1.0, 0.0689], ["C", 0.3333, 0.3333, 0.0689], ["C", 0.5, 0.6667, 0.0689], ["C", 0.5, 0.1667, 0.0689], ["C", 0.6667, 0.5, 0.0689], ["C", 0.8333, 0.8333, 0.0689], ["C", 0.6667, 1.0, 0.0689], ["C", 0.8333, 0.3333, 0.0689], ["C", 0.0, 0.6667, 0.0689], ["C", 0.0, 0.1667, 0.0689], ["Si", 0.1667, 0.5, 0.1104], ["Si", 0.3333, 0.8333, 0.1104], ["Si", 0.1667, 1.0, 0.1104], ["Si", 0.3333, 0.3333, 0.1104], ["Si", 0.5, 0.6667, 0.1104], ["Si", 0.5, 0.1667, 0.1104], ["Si", 0.6667, 0.5, 0.1104], ["Si", 0.8333, 0.8333, 0.1104], ["Si", 0.6667, 1.0, 0.1104], ["Si", 0.8333, 0.3333, 0.1104], ["Si", 0.0, 0.6667, 0.1104], ["Si", 0.0, 0.1667, 0.1104], ["C", 0.1667, 0.6667, 0.1243], ["C", 0.3333, 0.0, 0.1243], ["C", 0.1667, 0.1667, 0.1243], ["C", 0.3333, 0.5, 0.1243], ["C", 0.5, 0.8333, 0.1243], ["C", 0.5, 0.3333, 0.1243], ["C", 0.6667, 0.6667, 0.1243], ["C", 0.8333, 0.0, 0.1243], ["C", 0.6667, 0.1667, 0.1243], ["C", 0.8333, 0.5, 0.1243], ["C", 0.0, 0.8333, 0.1243], ["C", 0.0, 0.3333, 0.1243], ["Si", 0.1667, 0.6667, 0.1657], ["Si", 0.3333, 0.0, 0.1657], ["Si", 0.1667, 0.1667, 0.1657], ["Si", 0.3333, 0.5, 0.1657], ["Si", 0.5, 0.8333, 0.1657], ["Si", 0.5, 0.3333, 0.1657], ["Si", 0.6667, 0.6667, 0.1657], ["Si", 0.8333, 0.0, 0.1657], ["Si", 0.6667, 0.1667, 0.1657], ["Si", 0.8333, 0.5, 0.1657], ["Si", 0.0, 0.8333, 0.1657], ["Si", 0.0, 0.3333, 0.1657], ["C", 1.0, 0.5, 0.1793], ["C", 0.1667, 0.8333, 0.1793], ["C", 0.0, 0.0, 0.1793], ["C", 0.1667, 0.3333, 0.1793], ["C", 0.3333, 0.6667, 0.1793], ["C", 0.3333, 0.1667, 0.1793], ["C", 0.5, 0.5, 0.1793], ["C", 0.6667, 0.8333, 0.1793], ["C", 0.5, 1.0, 0.1793], ["C", 0.6667, 0.3333, 0.1793], ["C", 0.8333, 0.6667, 0.1793], ["C", 0.8333, 0.1667, 0.1793], ["Si", 1.0, 0.5, 0.2209], ["Si", 0.1667, 0.8333, 0.2209], ["Si", 0.0, 0.0, 0.2209], ["Si", 0.1667, 0.3333, 0.2209], ["Si", 0.3333, 0.6667, 0.2209], ["Si", 0.3333, 0.1667, 0.2209], ["Si", 0.5, 0.5, 0.2209], ["Si", 0.6667, 0.8333, 0.2209], ["Si", 0.5, 1.0, 0.2209], ["Si", 0.6667, 0.3333, 0.2209], ["Si", 0.8333, 0.6667, 0.2209], ["Si", 0.8333, 0.1667, 0.2209], ["C", 0.1667, 0.6667, 0.2347], ["C", 0.3333, 0.0, 0.2347], ["C", 0.1667, 0.1667, 0.2347], ["C", 0.3333, 0.5, 0.2347], ["C", 0.5, 0.8333, 0.2347], ["C", 0.5, 0.3333, 0.2347], ["C", 0.6667, 0.6667, 0.2347], ["C", 0.8333, 0.0, 0.2347], ["C", 0.6667, 0.1667, 0.2347], ["C", 0.8333, 0.5, 0.2347], ["C", 0.0, 0.8333, 0.2347], ["C", 0.0, 0.3333, 0.2347], ["H", 0.1667, 0.6667, 0.2582], ["H", 0.3333, 0.0, 0.2582], ["H", 0.1667, 0.1667, 0.2582], ["H", 0.3333, 0.5, 0.2582], ["H", 0.5, 0.8333, 0.2582], ["H", 0.5, 0.3333, 0.2582], ["H", 0.6667, 0.6667, 0.2582], ["H", 0.8333, 0.0, 0.2582], ["H", 0.6667, 0.1667, 0.2582], ["H", 0.8333, 0.5, 0.2582], ["H", 0.0, 0.8333, 0.2582], ["H", 0.0, 0.3333, 0.2582], ["Si", 0.565, 0.4116, 0.7531], ["Si", 0.1594, 0.4952, 0.8477], ["O", 0.198, 0.6428, 0.7323], ["N", 0.7489, 0.1656, 0.7563], ["O", 0.5096, 0.4876, 0.6341], ["N", 0.9963, 0.9724, 0.9642], ["O", 0.5453, 0.316, 0.8672], ["N", 0.4178, 0.0695, 0.7318], ["O", 0.208, 0.3725, 0.9646], ["O", 0.5929, 0.7272, 0.7138], ["N", 0.5072, 0.501, 0.9608], ["Si", 0.4319, 0.8344, 0.9392], ["O", 0.7484, 0.3746, 0.8295], ["Si", 0.3344, 0.8588, 0.7827], ["N", 0.8176, 0.9624, 0.6893], ["N", 0.3553, 0.6718, 0.9611], ["Si", 0.4618, 0.4111, 0.8629], ["O", 0.827, 0.1342, 0.6377], ["O", 0.3369, 0.8686, 0.6841], ["O", 0.1286, 0.973, 0.916], ["O", 0.208, 0.8638, 0.7656], ["N", 0.8117, 0.6699, 0.9633], ["Si", 0.805, 0.0592, 0.7734], ["O", 0.4695, 0.2181, 0.8134], ["O", 0.7485, 0.4836, 0.9214], ["Si", 0.3842, 0.305, 0.8035], ["O", 0.3071, 0.3096, 0.8792], ["La", 0.5713, 0.1498, 0.9151], ["Si", 0.4663, 0.0025, 0.7018], ["N", 0.5213, 0.7834, 0.9118], ["Si", 0.6173, 0.4205, 0.694], ["Si", 0.2335, 0.9881, 0.7411], ["Si", 0.6968, 0.909, 0.9007], ["O", 0.4839, 0.0352, 0.6348], ["O", 0.7619, 0.9281, 0.7495], ["Si", 0.918, 0.7762, 0.8223], ["O", 0.5694, 0.9533, 0.7176], ["O", 0.7406, 0.023, 0.8068], ["Si", 0.6866, 0.8989, 0.7161], ["Si", 0.0011, 0.0079, 0.903], ["N", 0.472, 0.301, 0.6765], ["N", 0.5111, 0.9851, 0.9605], ["O", 0.0895, 0.3317, 0.8586], ["O", 0.7447, 0.7139, 0.8276], ["O", 0.3825, 0.7331, 0.7759], ["O", 0.1204, 0.9195, 0.7147], ["Si", 0.0882, 0.0806, 0.7874], ["O", 0.275, 0.6129, 0.8723], ["O", 0.9656, 0.987, 0.6382], ["N", 0.051, 0.6526, 0.6811], ["O", 0.3281, 0.4982, 0.9157], ["Si", 0.9025, 0.4895, 0.8157], ["N", 0.2124, 0.3408, 0.6401], ["La", 0.1764, 0.7972, 0.8774], ["O", 0.1775, 0.8322, 0.6363], ["Si", 0.3798, 0.3633, 0.6547], ["Si", 0.5108, 0.1869, 0.6523], ["O", 0.6506, 0.3142, 0.6341], ["N", 0.7184, 0.9087, 0.8637], ["O", 0.9803, 0.139, 0.7775], ["Si", 0.154, 0.9839, 0.9515], ["O", 0.928, 0.4189, 0.7864], ["O", 0.914, 0.4499, 0.7291], ["O", 0.0652, 0.0661, 0.8698], ["Si", 0.9092, 0.5572, 0.6571], ["O", 0.0016, 0.8015, 0.8524], ["O", 0.2887, 0.7988, 0.8168], ["N", 0.5341, 0.5922, 0.8728], ["O", 0.1645, 0.8478, 0.9648], ["N", 0.7321, 0.0709, 0.9129], ["N", 0.63, 0.5108, 0.7235], ["N", 0.6492, 0.32, 0.7613], ["O", 0.9705, 0.5081, 0.9626], ["O", 0.6523, 0.3539, 0.9659], ["O", 0.3583, 0.8959, 0.9147], ["O", 0.6825, 0.8492, 0.6372], ["Si", 0.8322, 0.8342, 0.9507], ["O", 0.8604, 0.6576, 0.6379], ["Si", 0.0693, 0.543, 0.7103], ["O", 0.6974, 0.8431, 0.9656], ["O", 0.0305, 0.5297, 0.8408], ["Si", 0.6353, 0.737, 0.8481], ["Si", 0.4182, 0.6283, 0.8927], ["O", 0.2112, 0.1961, 0.8095], ["Si", 0.6419, 0.9744, 0.8372], ["N", 0.0343, 0.1828, 0.9123], ["La", 0.3616, 0.5619, 0.7294], ["Si", 0.3695, 0.6986, 0.8116], ["Si", 0.8915, 0.1964, 0.9271], ["Si", 0.2266, 0.4757, 0.6638], ["O", 0.9143, 0.6393, 0.805], ["N", 0.8332, 0.8718, 0.9139], ["N", 0.4248, 0.3925, 0.7708], ["Si", 0.8223, 0.9908, 0.653], ["O", 0.4855, 0.0118, 0.7829], ["O", 0.7743, 0.4797, 0.6799], ["O", 0.2982, 0.1327, 0.9631], ["N", 0.524, 0.7823, 0.8294], ["O", 0.9583, 0.471, 0.6354], ["O", 0.2558, 0.5301, 0.8182], ["Si", 0.6708, 0.506, 0.9508], ["La", 0.8979, 0.7916, 0.6995], ["Si", 0.8268, 0.3508, 0.7572], ["O", 0.4391, 0.4287, 0.8287], ["O", 0.9911, 0.9184, 0.8008], ["Si", 0.2186, 0.7504, 0.6616], ["O", 0.8758, 0.1835, 0.963], ["N", 0.2749, 0.6389, 0.6437], ["Si", 0.5684, 0.132, 0.7573], ["N", 0.1243, 0.4425, 0.693], ["O", 0.3562, 0.1848, 0.6347], ["O", 0.1853, 0.0884, 0.7591], ["O", 0.3725, 0.4782, 0.6796], ["O", 0.888, 0.3437, 0.9174], ["Si", 0.9171, 0.5021, 0.9284], ["Si", 0.353, 0.5125, 0.9506], ["Si", 0.1316, 0.2368, 0.8796], ["O", 0.033, 0.6314, 0.9094], ["O", 0.5714, 0.1386, 0.6816], ["N", 0.5872, 0.0883, 0.8503], ["Si", 0.5892, 0.2387, 0.8388]]}, "definitions": "The barrier for holes is the channel's valence edge less the insulator's, and that for electrons is the insulator's conduction edge less the channel's. By our own rule, the glass's valence edge passes over one filled level for every 20 anions, which in oxides usually puts it 0.2 to 0.7 eV under the highest, and with nitrogen can put it further. Its conduction edge passes over up to as many empty levels that are spread over fewer than ten atoms.", "run_times": ["r²SCAN and HSE06 on the channel's crystal (8 atoms): 8 s on 16 vCPUs (Intel Xeon).", "melt, quench and vibrations of the glass with PET-MAD, 6 runs (116 atoms): 2,713 to 3,152 s each on 4 vCPUs (AMD EPYC).", "r²SCAN relaxation of the glass in the DFT code, 6 runs (116 atoms): 167 to 418 s each on 16 vCPUs (AMD EPYC, Intel Xeon).", "levels of the glass in the DFT code, once with HSE06 and twice with dielectric-dependent PBE0, 6 runs (116 atoms): 195 to 285 s each on 16 vCPUs (AMD EPYC).", "melt and quench of the insulator on the channel with PET-MAD, 10 runs (289 atoms): 888 to 1,805 s each on 16 vCPUs (AMD EPYC, Intel Xeon).", "r²SCAN relaxation of the stack in the DFT code, 10 runs (385 atoms): 167 to 795 s each on 16 vCPUs (AMD EPYC, Intel Xeon)."]}